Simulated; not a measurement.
{"material": "amorphous As₃₁Ge₁₂Sb₉Se₄₈", "nominal_atomic_percent": {"As": 31.0, "Ge": 12.0, "Sb": 9.0, "Se": 48.0}, "how_its_cells_were_made": "A learned potential (a NEP) cooled 6 melts of about 100 atoms (starting temperature 1200 K) at 0.7 K/ps, under 0.3 GPa, and another, PET-MAD, annealed them. VASP, in r²SCAN+rVV10 without spin, then relaxed each glass's atoms and volume at 0 K. The melts were cooled under a load, which was chosen to bring six trial glasses near their measured densities. So fast a quench leaves more disorder than a real glass has, and the composition may really crystallise or unmix.", "cell": "Number 4 of 6. One cell's values scatter about the glass's.", "atoms_in_the_cell": {"As": 31, "Ge": 12, "Sb": 9, "Se": 48}, "structure": {"method": "A learned potential's quench, last relaxed in r²SCAN+rVV10 by our DFT code.", "cubic_cell_side_angstrom": 14.321, "positions_angstrom": {"As": [[3.02, 0.57, 11.15], [0.85, 10.85, 8.71], [10.3, 10.63, 8.18], [2.23, 13.92, 7.98], [8.73, 4.95, 6.35], [0.32, 4.74, 2.84], [4.89, 4.13, 1.25], [13.92, 11.48, 6.61], [1.02, 13.02, 3.41], [11.57, 5.57, 2.82], [13.26, 9.68, 4.05], [8.57, 10.09, 3.56], [2.58, 5.45, 3.57], [10.85, 6.57, 11.14], [8.86, 8.75, 7.4], [2.73, 2.19, 2.93], [8.54, 2.83, 3.03], [13.14, 13.53, 7.74], [3.16, 9.81, 2.43], [12.0, 11.49, 2.87], [10.33, 11.72, 5.92], [3.97, 11.52, 0.79], [5.28, 12.41, 8.91], [9.2, 14.02, 9.85], [3.8, 12.25, 6.89], [7.32, 12.23, 3.49], [10.26, 10.07, 1.8], [2.99, 3.54, 5.06], [9.58, 2.9, 5.28], [13.44, 10.93, 0.89], [0.55, 0.87, 10.84]], "Ge": [[11.97, 14.19, 12.55], [9.49, 13.57, 0.71], [12.97, 5.56, 14.08], [10.13, 4.52, 8.34], [5.67, 0.53, 8.69], [10.22, 1.93, 10.11], [5.78, 7.73, 12.57], [7.79, 5.11, 2.72], [2.06, 1.88, 0.05], [5.44, 3.79, 5.05], [2.41, 5.78, 8.53], [12.4, 9.68, 7.35]], "Sb": [[1.74, 7.09, 5.57], [7.76, 12.44, 6.18], [7.32, 13.8, 11.77], [6.58, 3.81, 7.51], [8.71, 9.58, 11.33], [6.73, 8.9, 1.97], [3.07, 5.39, 11.79], [3.08, 9.8, 13.16], [14.28, 8.51, 1.86]], "Se": [[6.92, 10.04, 6.68], [9.17, 13.74, 3.06], [7.45, 1.35, 7.32], [6.04, 1.55, 10.84], [0.9, 12.52, 1.05], [4.1, 7.63, 14.3], [11.65, 3.86, 4.6], [0.89, 5.1, 0.49], [5.07, 9.72, 11.5], [3.63, 12.58, 10.67], [11.59, 2.11, 12.03], [2.95, 10.14, 7.72], [8.08, 7.88, 13.21], [2.17, 7.34, 10.28], [2.08, 11.03, 4.25], [0.71, 2.65, 12.43], [11.86, 8.3, 5.41], [11.22, 8.95, 11.43], [3.19, 14.23, 13.41], [3.04, 3.83, 9.69], [0.55, 0.41, 6.44], [6.97, 4.92, 0.46], [8.14, 0.81, 13.84], [0.35, 2.38, 3.21], [6.29, 11.04, 0.56], [9.53, 11.34, 14.21], [6.31, 2.11, 3.52], [10.81, 12.73, 11.05], [11.44, 6.47, 8.8], [4.26, 3.05, 13.66], [14.16, 13.36, 12.19], [9.47, 6.74, 2.9], [5.05, 9.56, 3.86], [11.42, 4.12, 0.88], [0.53, 5.42, 7.13], [14.0, 8.73, 8.84], [5.63, 5.75, 11.32], [13.02, 5.58, 11.71], [7.91, 7.92, 9.47], [3.78, 1.37, 7.47], [11.79, 14.16, 0.62], [12.24, 7.71, 0.48], [6.07, 5.93, 4.12], [11.57, 2.61, 8.24], [8.83, 3.87, 10.24], [11.13, 13.95, 6.49], [3.14, 14.19, 3.48], [3.95, 6.64, 6.9]]}}, "density": {"method": "The volume that VASP's r²SCAN+rVV10 gave after the learned potential's quench.", "known_error": "It was about 4% under the measured density in 32 chalcogenide glasses and films.", "g_per_cm3": 4.57}, "thermal_conductivity": {"method": "Calculated by the harmonic theory of Allen and Feldman, in r²SCAN+rVV10 without spin, by our plane-wave PAW DFT code. That relaxed the cell's atoms again at its volume, to 0.003 eV/Å, and found its force constants by perturbation theory, at 300 eV and Γ. They were interpolated to 4×4×4 wavevectors, with the long-ranged forces of the Born charges. A mode's diffusivity sums its couplings to the others by the heat flux, and we gave that sum's delta function a Gaussian's standard deviation of 0.39 meV, which is four spacings of the lower half of the modes. The modes have Bose–Einstein statistics, and the structure is frozen at every temperature. Anharmonicity, the long free paths of sound waves, any electrons' heat and a film's interfaces are left out.", "known_error": "It usually reads low, and it failed its check on changes. For about 35 chalcogenide glasses and films at room temperature, it gave a median of about 0.75 of the measured value, and 0.6 to 1.15 for eight in ten. Most bulk selenides read about 0.7, as did Ge₂Sb₂Te₅, the best-measured film, while one laboratory's films and two Te-rich glasses mostly read high. It followed the changes among bulk Ge–Ga–Se glasses, but among like tellurides it did worse than assuming none. Other temperatures are unchecked, and many such glasses soften or crystallise below 600 K.", "at_300_k_w_per_m_k": 0.132, "along_x_y_and_z_at_300_k_w_per_m_k": [0.15, 0.1, 0.146], "by_temperature_w_per_m_k": {"100 K": 0.119, "150 K": 0.126, "200 K": 0.129, "250 K": 0.131, "300 K": 0.132, "400 K": 0.133, "500 K": 0.133, "600 K": 0.134}}, "dielectric_response": {"method": "Perturbation theory in r²SCAN+rVV10 by our DFT code, on one shifted k-point, with the ions' part from the harmonic modes at Γ. One soft mode can dominate that part in a cell.", "known_error": "These weren't checked against measurements, and defect levels in a quenched cell's gap can inflate them. In 99 chalcogenide cells the electronic constant was a median 6% above that of a method in VASP, and the static one 9%.", "electronic_dielectric_constant": 8.72, "static_dielectric_constant": 11.7, "mean_born_charges_e": {"As": 0.72, "Ge": 2.34, "Sb": 1.64, "Se": -1.35}}, "run_times": ["r²SCAN+rVV10 relaxation, perturbation theory with a field and Allen–Feldman sums in our DFT code (100 atoms): 1,178 s on 16 vCPUs (AMD EPYC)."]}